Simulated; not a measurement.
{"formula": "MnNi2Cu", "space_group": "P4/mmm", "property": "optical response and colour of a metal", "method": {"name": "r²SCAN", "program": "dft", "known_error": "In our tests on 21 metals, its reflectance near 633 nm missed the measured one by 4 percentage points in the median, but by 19 to 28 in copper, TiN and AuAl₂, and in an earlier test by 38 in VN."}, "notes": ["The spectrum is that of independent particles, without local fields or spin–orbit coupling. The free electrons' damping isn't calculated, but taken as 0.1 eV. The transitions between bands are smeared by 0.1 eV, and their lifetimes, which would smooth peaks and dips, are left out.", "A reflectance is a flat surface's at normal incidence, and the colour is that of its mirror reflection in daylight. They and ε are means over polarisations. The film is free-standing and has that mean ε, and the sunlight is AM1.5G. The sphere is far smaller than the wavelength, and a value for a range is a mean over photon energy. The dip is the lowest clear local minimum from 390 to 750 nm, and its place is only rough.", "r²SCAN puts the filled d bands of Cu too high, so any transitions from them begin too low, in a true metal by some tenths of an eV. These are the figures of the magnetic order that is given, and can change much with that order. The plasma energy and colour can be far off if the moments are false.", "The lowest plasmon is taken as the first energy at which ε₁ rises through zero with an ε₂ under 2, or under 5 if that zero is sharp. The strongest peak of energy loss can lie far higher. Over 8 eV ε₁ often grazes zero, so the plasmon can be many eV wide, and another zero could have counted. Its energy hasn't been tested against measurement.", "The remaining notes are on the crystal's structure and ground state.", "r²SCAN can give a metal moments that are too large, or that the real one lacks, and can choose the wrong order."], "caution": "The crystal's structure or ground state is in some doubt; see the notes after the results.", "structure": {"cell": {"a": 2.899, "c": 5.495}, "sites": [["Mn", "1a", 0, 0, 0], ["Ni", "2h", 0.5, 0.5, 0.2567], ["Cu", "1b", 0, 0, 0.5]], "relaxed_in": "r²SCAN", "starting_structure": "a calculated one from the Alexandria database"}, "values": {"unscreened_plasma_energy_of_free_electrons_eV": 5.63, "least_unscreened_plasma_energy_over_polarisations_eV": 5.43, "polarisation_of_plasmon_and_onset": "none, as they are those of the mean ε", "lowest_plasmon_eV": 13.25, "interband_onset_eV": null, "reflectance_percent": {"450 nm": 52, "550 nm": 52, "633 nm": 55, "650 nm": 56}, "permittivity_at_633_nm": {"ε1": -2.9, "ε2": 17}, "dip_in_reflectance": {"wavelength_nm": 500, "reflectance_percent": 49}, "interband_ε2": {"0.5 eV": 23, "0.75 eV": 20, "1 eV": 23, "1.25 eV": 25, "1.5 eV": 24, "2 eV": 17, "3 eV": 14, "5 eV": 8.5}, "plasmonic_quality_−ε1/ε2_at_633_nm": 0.17, "colour_CIELAB": {"L*": 77, "a*": 3, "b*": 1, "C*": 3}, "sunlight_absorbed_by_an_opaque_piece_percent": 40, "daylight_through_a_10_nm_film_percent": 27, "width_of_hyperbolic_range_eV": 0.0, "absorption_of_a_small_sphere_in_water_um2_per_um3": {"400 to 700 nm": 16, "700 to 1350 nm": 5.8}, "mean_interband_ε2_from_800_to_2500_nm": 23}, "ground_state": {"method": "r²SCAN", "program": "dft", "energy_above_hull_meV_per_atom": 68, "magnetic_order": "ferromagnetic"}, "notes_on_the_results": {"notes": ["The free electrons' plasma energy is 5.63 eV (5.7 across c and 5.4 along c). The mean ε₁ first rises through zero at 2.45 eV, but with an ε₂ of 15 that is too damped to count as a plasmon. The lowest zero that is sharp, or has little loss, is the plasmon at 13.25 eV.", "Up to 8 eV, the mean ε₂ of the transitions between bands has local peaks of 26 at 1.4 eV and 8.6 at 5.0 eV. It is already over 1 at 0.3 eV, the lowest energy that is looked at, so no onset is given. A clear window, in which it stays under 1 just above the plasmon, is looked for only where the plasmon lies under 5 eV.", "At 633 nm, depending on the polarisation, it reflects 56% across c and 52% along c, a contrast of 4 points.", "Between 0.5 and 5 eV, a small sphere of it in water absorbs with its most prominent peak at 4.54 eV, where its cross-section for each volume is 67 μm² per μm³ and ε is −1.8 + 6.6i. The sphere's plasmon needs ε₁ near −3.5 and a small ε₂.", "From 2.34 eV to 2.60 eV, ε₁ is negative for one polarisation and positive for another, and that is the widest of several such stretches. But to count as hyperbolic it has to be larger in size than ε₂ in both, and no such range is 0.05 eV wide. Within that stretch it comes nearest at 2.42 eV, where ε is −0.75 + 14i across c and 0.87 + 17i along c.", "The remaining notes are on the crystal's structure and ground state.", "The crystal's relaxation moved far from the starting structure.", "The crystal's relaxation began in space group Pmmm with 4 atoms in the primitive cell, and ended within 0.03 Å of the higher symmetry of space group P4/mmm.", "Another structure of this formula, one from Alexandria in space group P4/mmm too but with its atoms arranged differently, lies 27 meV per atom below the crystal."]}, "run_times": {"this_property": ["r²SCAN single point with independent-particle optics (4 atoms, 4,560 k-points, 2,280-point k-mesh for the optics, 70 bands, k·p interpolation between the k-points, spin-polarised): 74 s on 16 vCPUs (Intel Xeon)."]}}